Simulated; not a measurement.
{"formula": "Rb3Pa2Se5Cl2", "space_group": "I4/mmm", "property": "relaxed structure and formation energy", "method": {"name": "r²SCAN+rVV10", "program": "dft", "known_error": "On compounds of Pa to Cm in our tests, with or without rVV10, it missed over 50 measured formation enthalpies by 0.07 to 0.08 eV per atom and 147 volumes by 2.2% on average. Its competing phases and elements may have used any of our builds. Put on one zero, their energies agreed within 0.13 meV per atom in nine of ten, but about one magnetic run in fifty ended in another state."}, "notes": ["A learned potential took the relaxation's first steps, and DFT finished it. No distortion of lower symmetry was looked for, except any that an order of spins or orbitals brings, so the crystal may be unstable against one.", "The values with spin–orbit coupling rest on a further run, with no atom moved and the spins started along c. All the others leave it out. With Pa to Cm we haven't tested the coupling's effect on the formation energy against measurement, and it can differ much between functionals and between programs.", "The hull is built from a list of measured and predicted phases of these elements, in the same method. Most of those were relaxed by a learned potential and then loosely by DFT, which in a few left the potential's cell as it was.", "In our tests the cohesive energies of Th to Cm missed by up to 1 eV per atom.", "A label such as Rb1 counts that element's sites, in the structure's order.", "The formation energy is relative to bcc Rb, tetragonal Pa, trigonal Se and Cl₂ molecules.", "Our list of phases has no other structure of this formula, so none was compared.", "Few compounds of Pa have been made, so a missing competing phase is likelier than usual.", "A partly filled 5f shell has several states in r²SCAN, and a calculation can end in one that is up to 0.1 eV per atom above the lowest, with another gap and another ranking of the magnetic orders.", "The moments on protactinium are the spins alone, without the orbital moment, which opposes the spin and is usually as large or larger. The real moments on protactinium, and their order, may be quite different, or they may vanish.", "Protactinium has no stable isotope, so this crystal is radioactive.", "r²SCAN+rVV10 can give a metal moments that are too large, or that the real one lacks, and can choose the wrong order."], "caution": "Some of these results are doubtful; see the notes after them.", "structure": {"cell": {"a": 5.525, "c": 27.372}, "sites": [["Rb", "2a", 0, 0, 0], ["Rb", "4e", 0, 0, 0.1819], ["Pa", "4e", 0, 0, 0.4], ["Se", "2b", 0, 0, 0.5], ["Se", "8g", 0, 0.5, 0.1019], ["Cl", "4e", 0, 0, 0.3004]], "relaxed_in": "r²SCAN+rVV10", "before_relaxation": {"source": "a calculated one from the Alexandria database", "space_group": "I4/mmm", "cell": {"a": 5.573, "c": 27.769}, "sites": [["Rb", "2a", 0, 0, 0], ["Rb", "4e", 0, 0, 0.1817], ["Pa", "4e", 0, 0, 0.4006], ["Se", "2b", 0, 0, 0.5], ["Se", "8g", 0, 0.5, 0.1012], ["Cl", "4e", 0, 0, 0.3019]]}}, "values": {"formation_energy_eV_per_atom": -1.779, "energy_above_hull_meV_per_atom": 81, "cohesive_energy_eV_per_atom": 4.47, "band_gap_eV": 0.0, "states_at_fermi_level_per_eV_per_atom": 0.93, "unenhanced_sommerfeld_coefficient_mJ_per_K2_per_mol_of_atoms": 2.19, "density_g_per_cm3": 4.71, "volume_Å3_per_atom": 34.81, "magnetic_order": "antiferromagnetic", "kind_of_order_is_decided_in_this_method": false, "net_moment_μB_per_formula_unit": 0.0, "formation_energy_with_spin_orbit_eV_per_atom": -1.785, "band_gap_with_spin_orbit_eV": 0.0, "states_at_fermi_level_with_spin_orbit_per_eV_per_atom": null, "dimensions_of_bonding": 3, "is_polar": false, "nearest_neighbours_Å": {"Pa–Cl": 2.73, "Pa–Se": 2.74, "Rb–Cl": 3.24, "Rb–Se": 3.52}, "neighbours": {"Rb1": "12 Se (4 at 3.91 and 8 at 3.93 Å) [RbSe₁₂ cuboctahedron]", "Rb2": "5 Cl (1 at 3.24 and 4 at 3.94 Å) and 4 Se at 3.52 Å", "Pa": "1 Cl at 2.73 Å and 5 Se (1 at 2.74 and 4 at 2.76 Å) [PaClSe₅ octahedron]", "Se1": "2 Pa at 2.74 Å (180° apart) and 4 Rb at 3.91 Å", "Se2": "2 Pa at 2.76 Å (178° apart) and 4 Rb (2 at 3.52 and 2 at 3.93 Å)", "Cl": "1 Pa at 2.73 Å and 5 Rb (1 at 3.24 and 4 at 3.94 Å)"}, "lowest_mixture_of_other_formulas": [{"formula": "RbPa2Se5", "space_group": "I4/mcm", "share_of_atoms": 0.667, "formation_energy_eV_per_atom": -1.648, "structure_is_by_analogy": true}, {"formula": "RbCl", "space_group": "Pm-3m", "share_of_atoms": 0.333, "formation_energy_eV_per_atom": -2.282, "structure_is_from": "the Materials Project"}], "energy_above_that_mixture_meV_per_atom": 81}, "notes_on_the_results": {"notes": ["The states at the Fermi level are averaged over about 0.1 eV. Its bands overlap so little that this average may be what gives it most of them, so they and the Sommerfeld coefficient are only rough.", "Through its 5 Se and 1 Cl, Pa shares corners with 5 Pa (Pa–Se–Pa 178 to 180°). That count leaves out Rb.", "The RbCl in the mixture lies 5 meV per atom below its usual form, which is in space group Fm-3m (COD 9009736).", "The magnetic order is undecided, since the lowest states are too close to rank with confidence.", "Any gap is under 0.05 eV, as the valence and conduction bands touch or nearly do. r²SCAN puts the filled 5f levels of protactinium too high and the empty ones too low, which can close a gap.", "The search for the ground state has two passes, and its times and messages cover both. That descent is used where it ends clearly lower. The competing phases had no such descent, so a magnetic one may have a lower state too, which would raise the crystal against it.", "The filling of the orbitals can lower the symmetry, and so split sites and k-points that would be equivalent. The space group, polarity and names of k-points here are those of the structure with any slight distortion averaged out.", "No value is given for the states at the Fermi level with spin–orbit coupling, since the states vary too steeply with energy there for an average to describe them."]}, "run_times": {"relaxation_and_ground_state": ["The learned potential PET-MAD, first guess at the structure, which DFT may not use (12 atoms): 14 s on 4 vCPUs (AMD EPYC).", "r²SCAN+rVV10 single point, 12 runs (spin-polarised): from 88 s (12 atoms, 25 k-points) to 6.5 min (12 atoms, 64 k-points, light settings) on 4 vCPUs (Intel Xeon), summing to 41 min.", "r²SCAN+rVV10 single point, 8 runs (spin-polarised, light settings): from 35 s (12 atoms, 100 k-points) to 1.9 min (24 atoms, 50 k-points) on 16 vCPUs (Intel Xeon), summing to 8.9 min.", "r²SCAN+rVV10 relaxation, 5 runs (spin-polarised): from 2.0 min (12 atoms, 243 k-points, 2 steps) to 8.8 min (24 atoms, 128 k-points, 4 steps) on 16 vCPUs (Intel Xeon), summing to 23 min.", "r²SCAN+rVV10 relaxation, 3 runs (12 atoms, spin-polarised): from 7.2 min (243 k-points, 4 steps) to 11 min (100 k-points, 7 steps) on 4 vCPUs (Intel Xeon), summing to 26 min.", "r²SCAN+rVV10 single point (12 atoms, 100 k-points, light settings): 24 s on 4 vCPUs (Intel Xeon).", "r²SCAN+rVV10 single point, 6 runs (spin-polarised, light settings): from 11 s (12 atoms, 64 k-points) to 39 s (24 atoms, 100 k-points) on 16 vCPUs (Intel Xeon), summing to 2.1 min.", "r²SCAN+rVV10 relaxation, 2 runs (12 atoms, spin-polarised): 32 s (243 k-points, 2 steps) and 64 s (100 k-points, 7 steps) on 16 vCPUs.", "r²SCAN+rVV10 search for the lowest filling of the orbitals, 10 runs (spin-polarised): from 60 s (12 atoms, 64 k-points, light settings) to 5.2 min (12 atoms, 8×8×8 k-mesh, light settings) on 4 vCPUs (Intel Xeon), summing to 23 min.", "r²SCAN+rVV10 relaxation, 3 runs (12 atoms, spin-polarised): from 1.9 min (256 k-points, 2 steps) to 4.2 min (100 k-points, 7 steps) on 4 vCPUs (Intel Xeon), summing to 8.0 min.", "r²SCAN+rVV10 relaxation, 3 runs (24 atoms, spin-polarised): from 83 s (128 k-points, 2 steps) to 1.9 min (48 k-points, 6 steps) on 16 vCPUs (Intel Xeon), summing to 4.8 min.", "r²SCAN+rVV10 single point, 4 runs (light settings): from 17 s (12 atoms, 100 k-points) to 78 s (24 atoms, 64 k-points, spin-polarised) on 4 vCPUs (Intel Xeon), summing to 3.0 min.", "r²SCAN+rVV10 single point, 3 runs (spin-polarised, light settings): from 32 s (24 atoms, 100 k-points) to 14 min (48 atoms, 128 k-points) on 16 vCPUs (Intel Xeon), summing to 16 min.", "r²SCAN+rVV10 single point with band energies (24 atoms, 128 k-points, bands at 77 k-points, spin-polarised): 7.2 min on 16 vCPUs (Intel Xeon).", "r²SCAN+rVV10 search for the lowest filling of the orbitals with band energies (24 atoms, 128 k-points, bands at 77 k-points, spin-polarised): 2.9 min on 16 vCPUs (Intel Xeon).", "r²SCAN+rVV10 single point with density of states (24 atoms, 24 k-points, 192-point k-mesh for the density of states, spin-polarised): 6.2 min on 4 vCPUs (Intel Xeon).", "r²SCAN+rVV10 search for the lowest filling of the orbitals with density of states (24 atoms, 24 k-points, 192-point k-mesh for the density of states, spin-polarised): 3.9 min on 4 vCPUs (Intel Xeon).", "r²SCAN+rVV10+SOC single point with density of states (24 atoms, 24 k-points, 192-point k-mesh for the density of states): 2.0 min on 16 vCPUs (Intel Xeon).", "Together these used 26 vCPU-hours."]}}